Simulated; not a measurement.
{"formula": "MgSnF6", "space_group": "R-3", "property": "electronic permittivity and Born charges", "method": {"name": "HSE06 perturbation theory, with the ions held, on the structure from r²SCAN", "program": "dft", "known_error": "In our tests of HSE06 on 19 crystals without moments, the electronic permittivity was typically 2% from the measured one, and at worst 35% too low."}, "notes": ["The indices and the reflectance, at normal incidence, hold well below the gap and above the vibrations, and the polarisability is by Clausius and Mossotti's relation. A single permittivity is a mean over directions, and the single index and the reflectance follow from the mean electronic permittivity. The principal indices are listed lowest first, and the birefringence is their spread.", "Tensors have x along a and y in the plane of a and b, and a Born tensor is that of the atom at its site's listed position, with a row for each direction of the field.", "The structure's stability wasn't tested in HSE06.", "The values leave out spin–orbit coupling.", "The remaining notes are on the crystal's structure and ground state.", "The gap of a halide in r²SCAN is typically 25 to 35% too narrow, by our tests."], "caution": "The crystal's structure or ground state is in some doubt; see the notes after the results.", "values": {"electronic_permittivity": 1.98, "refractive_index": 1.41, "principal_refractive_indices": [1.405, 1.405, 1.408], "birefringence": 0.003, "reflectance_below_the_gap": 0.029, "electronic_polarisability_Å3_per_formula_unit": 6.28, "electronic_permittivity_tensor": [[1.98, 0, 0], [0, 1.98, 0], [0, 0, 1.98]], "born_charges_e": [{"site": "Mg", "mean": 2.22, "tensor": [[2.18, 0.22, 0], [-0.22, 2.18, 0], [0, 0, 2.3]]}, {"site": "Sn", "mean": 3.73, "tensor": [[3.73, -0.11, 0], [0.11, 3.73, 0], [0, 0, 3.72]]}, {"site": "F", "mean": -0.99, "tensor": [[-1.16, -0.2, 0.38], [-0.16, -0.81, 0.16], [0.37, 0.17, -1.0]]}]}, "structure": {"cell": {"a": 5.194, "c": 13.744}, "sites": [["Mg", "3a", 0, 0, 0], ["Sn", "3b", 0, 0, 0.5], ["F", "18f", -0.0006, 0.3875, 0.7503]], "relaxed_in": "r²SCAN", "starting_structure": "a calculated one from the Materials Project"}, "ground_state": {"method": "r²SCAN", "program": "dft", "energy_above_hull_meV_per_atom": 0, "magnetic_order": "none"}, "notes_on_the_results": {"notes": ["The remaining notes are on the crystal's structure and ground state.", "Learned potentials relaxed some other structures of this formula and put them higher, and DFT didn't calculate them, so one may still be lower."]}, "run_times": {"this_property": ["HSE06 single point (8 atoms, 3×3×3 k-mesh): 6 s on 16 vCPUs (AMD EPYC).", "HSE06 DFPT permittivity and Born charges with their ground state (8 atoms, 3×3×3 k-mesh, further k-points of its own for the field's response): 18 s on 16 vCPUs (AMD EPYC).", "Together these used 6.4 vCPU-minutes."]}}